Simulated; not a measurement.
{"formula": "La8Sn5Te", "space_group": "I-4", "property": "plasma frequency and Fermi velocity", "method": {"name": "r²SCAN", "program": "The DFT code and BoltzTraP2 26.3.1", "known_error": "In our tests on 28 metals, its plasma frequencies missed the measured ones by 13% in the median and were mostly too high, most of all in the magnets Fe and FeSn, at 1.7 and 2.6 times the measured."}, "notes": ["BoltzTraP2 interpolated the bands from 186 irreducible k-points. The sums over the Fermi surface are at 300 K, without spin–orbit coupling. The plasma frequency is Drude's, unscreened. All electrons are taken to have one mean free path λ, which isn't calculated. Correlations that make electrons heavier are left out.", "These are the figures of the magnetic order that is given, and can change much with that order."], "caution": "The crystal's structure or ground state is in some doubt; see the notes after the results.", "structure": {"cell": {"a": 9.813, "c": 9.817}, "sites": [["La", "8g", 0.0709, 0.3178, 0.9407], ["La", "8g", 0.0724, 0.1773, 0.3048], ["Sn", "2a", 0, 0, 0], ["Sn", "8g", 0.1264, 0.2491, 0.6233], ["Te", "2c", 0, 0.5, 0.25]], "relaxed_in": "r²SCAN", "starting_structure": "a calculated one from the Alexandria database"}, "values": {"plasma_frequency_eV": 1.39, "rms_fermi_velocity_1e5_m_per_s": 1.97, "resistivity_times_mean_free_path_1e-16_ohm_m2": 54.0, "lowest_plasma_frequency_eV": 1.36, "highest_plasma_frequency_eV": 1.45, "resistivity_times_mean_free_path_along_best_axis_1e-16_ohm_m2": 49.9, "resistivity_times_mean_free_path_along_worst_axis_1e-16_ohm_m2": 56.4, "spin_polarisation_of_current_percent": 71}, "ground_state": {"method": "r²SCAN", "program": "dft", "energy_above_hull_meV_per_atom": 16, "magnetic_order": "ferromagnetic", "kind_of_order_is_decided_in_this_method": false}, "notes_on_the_results": {"notes": ["The plasma frequency is 1.36 eV in the ab plane and 1.45 along c, with a root mean square of 1.39.", "The resistivity times λ is 56.4 × 10⁻¹⁶ Ω m² in the ab plane and 49.9 along c, with a harmonic mean of 54.0.", "The mean plasma frequency is 1.29 eV for the majority spin and 0.53 eV for the minority spin, which add in squares. In these sums the two spins have 0.51 and 0.14 states per eV and atom, with root-mean-square velocities of 2.06 and 1.61 × 10⁵ m/s. With one relaxation time, the current's spin polarisation is 71%, in favour of the majority spin.", "The remaining notes are on the crystal's structure and ground state.", "The magnetic order is undecided, since the lowest states are too close to rank with confidence. DFT often gives a metal weak moments that the real one lacks, so this one's may not be real."]}, "run_times": {"this_property": ["r²SCAN single point with band energies, 5 runs (14 atoms, 192 k-points, spin-polarised): from 51 s (bands at 32 k-points) to 6.5 min (bands at 320 k-points) on 16 vCPUs (AMD EPYC), summing to 16 min.", "BoltzTraP2, band interpolation and Boltzmann transport, 3 runs (14 atoms, 18 bands): from 3 s (32 irreducible k-points) to 4 s (75 irreducible k-points) on 4 vCPUs (AMD EPYC), summing to 10 s.", "Together these used 4.3 vCPU-hours."]}}